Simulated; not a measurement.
{"material": "amorphous SiO₂/largely crystalline HfO₂ with an oxide layer of 75% Ce and 25% Lu", "family": "dipole layers between amorphous silica and largely crystalline hafnia", "design": {"dopant": "Lu", "codopant": "Ce", "share": 75}, "added_cations_1e14_per_cm2": {"Ce": 5.44, "Lu": 1.81}, "method": "Learned potentials made this structure. NEP89 quenched the two films, and PET-MAD relaxed them, and then, with every mass set to 25 u, melted the middle of the stack at 5000 K, held it at 3200 K for 4.5 ps, cooled it to 1400 K in 9 ps and then to 100 K, and relaxed it. r²SCAN at 500 eV (PAW, Γ point, dipole correction) then relaxed it for up to 12 steps, towards 0.12 eV/Å. Atoms tagged 0 stayed where the potentials put them, and those tagged 2 moved as one body. The undoped stacks' and crystalline oxides' values were calculated beforehand in the DFT code, with the same PAW files. A threshold shift is the vacuum step of a blank, which is the same stack with a layer of HfO₂, less this stack's.", "check_against_measurements": "This method missed its check: for six elements, differences between mean shifts were 0.32 V off, where 0.25 was allowed and predicting no change gives 0.44. That supports a large change's direction, and not its size. The other quantities are unchecked. No measured shift was compared for Ce. No measured shift was compared for Lu.", "limits": "There is no silicon channel, gate metal or fixed charge, and the layer was put at the interface by hand. The potentials have no explicit long-range electrostatics. PET-MAD's energies favour large dipoles more than r²SCAN's do, so it probably exaggerates differences between layers. The slab's free faces can set its gap. The melt's height is fixed by an assumed volume for each oxide, which the added thickness mostly repeats.", "note": "This is one small glass. Its step scatters from glass to glass by 0.6 to 1.2 V, depending on the layer, so only the mean of many is a prediction. A state's shares are as the DFT code divides it among the atoms, and another division would give other shares.", "zero_of_the_shifts": "The blank only adds HfO₂ to HfO₂, which should shift nothing, yet its vacuum step lies 0.26 ± 0.05 V from that of the stack with no layer, for an unknown cause. So the zero of these shifts is unsure by about that much, and those from the blank were mostly more negative than the measured ones.", "threshold_shift_of_all_cells_V": {"mean": -0.427, "standard_error": 0.062, "cells": 127, "mean_from_the_stack_with_no_layer": -0.159}, "r2SCAN": {"vacuum_step_hafnia_less_silica_eV": -1.398, "slab_gap_eV": 1.883, "highest_filled_state_shares": {"O": 0.95, "Si": 0.0, "Hf": 0.04, "Ce": 0.0, "Lu": 0.0}, "lowest_empty_state_shares": {"O": 0.04, "Si": 0.0, "Hf": 0.0, "Ce": 0.96, "Lu": 0.0}, "threshold_shift_V": -0.063, "largest_force_left_eV_per_angstrom": 0.438, "dopants": {"Ce": {"effective_coordination_number": 4.86, "oxygen_bond_angstrom": 2.213, "share_of_its_oxygens_on_Si": 0.5, "share_of_its_oxygens_on_Hf": 0.33}, "Lu": {"effective_coordination_number": 5.6, "oxygen_bond_angstrom": 2.222, "share_of_its_oxygens_on_Si": 0.17, "share_of_its_oxygens_on_Hf": 0.67}}, "Si_O_Si_bridges": 41, "oxygens_on_one_Si": 14, "O_O_bonds": 0}, "structure_from_the_learned_potentials": {"cell_angstrom": [10.5, 10.5, 30.0], "elements": "O Si O O O O O O O O O O O Si Si Si O O Si Si O O O O Si Si O Si Si O Si O Si O O O O Si O Si Si O O O Si O O O O O Si O O O O O O O Si O Si O Si O O Si Si Si Si O O O Hf O O Hf Hf O O O O O O O O O O O O Hf O O O Hf O Hf O O O O O O Hf O Hf O O Hf Hf Hf O O Hf O O O Hf Hf O O O O Hf O Hf Hf O Hf O Hf O Hf O O Hf Hf O O O Hf O O O Hf Ce O O O O Ce O Ce O O O O O Lu Lu Ce O Ce Ce O O O O", "tags": "01100111000100001100110111110001100100111000001010010110000111100011001111121122222111212221111211212221112211212222112211212122112221122211121211111111111111111111111", "positions_angstrom": [[9.02, 7.674, 6.379], [9.786, 7.529, 11.695], [1.819, 9.484, 10.062], [6.569, 7.898, 8.989], [5.704, 0.952, 8.031], [8.367, 5.965, 15.742], [4.495, 6.623, 13.058], [1.84, 5.988, 13.18], [7.184, 9.766, 6.442], [5.627, 4.313, 5.813], [6.888, 3.154, 7.698], [2.56, 4.819, 16.264], [9.786, 10.264, 6.339], [10.114, 6.482, 6.717], [3.222, 9.884, 6.66], [6.782, 3.162, 6.07], [9.702, 6.146, 12.542], [5.555, 6.488, 18.876], [4.653, 4.762, 7.079], [9.652, 3.538, 6.354], [5.767, 6.225, 10.765], [8.502, 7.921, 10.8], [3.261, 10.345, 8.212], [5.234, 2.657, 10.067], [5.796, 7.063, 12.16], [1.919, 7.863, 10.06], [8.657, 8.447, 14.99], [3.504, 9.537, 14.417], [9.175, 4.836, 8.976], [6.327, 1.685, 5.579], [5.993, 0.391, 6.507], [5.728, 8.685, 11.914], [9.137, 9.583, 13.881], [0.166, 2.249, 6.212], [3.303, 5.57, 6.654], [0.517, 7.296, 10.666], [5.41, 5.811, 8.045], [2.508, 6.942, 7.072], [2.752, 1.545, 10.171], [3.704, 2.78, 10.725], [7.747, 8.812, 9.661], [2.224, 7.022, 8.664], [3.272, 8.268, 6.579], [9.987, 6.098, 8.309], [8.67, 9.215, 6.87], [1.891, 0.118, 6.038], [7.206, 10.136, 10.41], [4.352, 3.371, 7.916], [4.99, 2.02, 14.661], [10.084, 5.055, 5.907], [0.534, 0.724, 6.742], [9.899, 4.354, 10.338], [1.067, 7.062, 6.36], [9.701, 0.18, 14.894], [7.012, 6.814, 13.18], [8.748, 9.251, 8.491], [8.274, 3.358, 5.498], [9.363, 3.619, 7.937], [5.638, 2.512, 8.504], [3.968, 2.604, 12.307], [6.644, 10.031, 11.939], [2.768, 4.088, 10.606], [2.961, 7.083, 12.81], [4.597, 10.316, 5.939], [0.81, 0.624, 8.371], [6.348, 6.304, 9.245], [4.628, 1.437, 13.203], [2.252, 6.23, 16.995], [2.168, 0.381, 9.261], [7.698, 5.417, 9.24], [7.879, 9.986, 12.968], [2.98, 7.458, 11.217], [0.257, 7.491, 19.058], [8.977, 6.229, 18.654], [5.068, 9.113, 18.73], [1.958, 0.651, 24.069], [1.94, 10.122, 20.372], [7.077, 8.276, 17.14], [3.707, 7.05, 24.501], [3.707, 9.857, 24.442], [7.206, 9.859, 24.449], [7.209, 1.8, 24.5], [3.708, 4.608, 24.447], [6.813, 0.47, 16.517], [7.158, 3.496, 20.748], [7.288, 6.02, 20.591], [8.948, 4.654, 22.493], [8.909, 0.988, 18.605], [8.957, 7.376, 22.686], [8.957, 0.654, 24.072], [5.456, 9.902, 22.488], [3.504, 7.244, 17.049], [9.188, 8.853, 18.668], [5.421, 10.226, 20.386], [3.683, 0.792, 20.63], [1.958, 5.902, 24.074], [0.248, 6.062, 20.52], [5.57, 5.428, 15.691], [8.947, 9.903, 22.488], [3.696, 2.189, 17.075], [7.206, 4.61, 24.455], [5.457, 4.654, 22.492], [5.459, 0.652, 24.073], [9.033, 3.556, 18.965], [5.475, 4.982, 20.359], [3.718, 8.767, 20.857], [3.708, 1.798, 24.499], [0.208, 3.238, 22.974], [0.262, 2.223, 19.101], [1.986, 4.862, 20.408], [1.955, 4.65, 22.491], [7.212, 8.747, 20.626], [3.71, 8.488, 22.971], [1.958, 2.123, 22.682], [5.458, 7.375, 22.688], [1.955, 9.898, 22.486], [3.755, 7.551, 19.09], [8.994, 4.94, 20.419], [0.206, 9.858, 24.439], [0.209, 7.05, 24.499], [5.44, 1.174, 18.841], [1.931, 3.506, 18.952], [0.208, 8.487, 22.97], [10.418, 4.522, 15.224], [7.208, 3.243, 22.976], [8.956, 10.161, 20.31], [7.209, 7.052, 24.502], [3.708, 3.239, 22.973], [0.224, 3.504, 20.849], [7.203, 2.311, 19.041], [0.21, 1.799, 24.498], [8.956, 5.904, 24.077], [5.46, 2.126, 22.688], [0.145, 8.712, 20.794], [7.321, 7.473, 19.002], [5.459, 5.903, 24.077], [8.958, 2.127, 22.685], [0.207, 4.608, 24.445], [7.239, 0.782, 20.532], [3.605, 2.266, 19.165], [3.701, 3.532, 20.855], [1.958, 7.372, 22.684], [0.112, 2.632, 17.035], [7.207, 8.492, 22.974], [0.962, 4.456, 11.792], [2.974, 10.223, 15.784], [0.777, 6.939, 16.714], [5.026, 9.064, 14.875], [5.856, 0.861, 12.319], [5.162, 3.584, 16.317], [3.569, 0.2, 13.287], [6.544, 7.247, 15.255], [1.985, 6.119, 18.673], [2.622, 8.322, 13.815], [10.105, 8.677, 12.856], [1.93, 8.688, 18.938], [0.142, 0.759, 20.578], [9.008, 4.266, 16.896], [8.613, 10.004, 16.746], [4.917, 10.465, 16.779], [1.236, 3.055, 13.386], [10.142, 6.556, 14.716], [1.463, 2.939, 15.443], [3.696, 6.051, 20.544], [7.241, 3.142, 17.089], [5.287, 3.693, 18.802], [1.929, 0.997, 18.845]]}, "structure_after_r2SCAN": {"cell_angstrom": [10.5, 10.5, 30.0], "elements": "O Si O O O O O O O O O O O Si Si Si O O Si Si O O O O Si Si O Si Si O Si O Si O O O O Si O Si Si O O O Si O O O O O Si O O O O O O O Si O Si O Si O O Si Si Si Si O O O Hf O O Hf Hf O O O O O O O O O O O O Hf O O O Hf O Hf O O O O O O Hf O Hf O O Hf Hf Hf O O Hf O O O Hf Hf O O O O Hf O Hf Hf O Hf O Hf O Hf O O Hf Hf O O O Hf O O O Hf Ce O O O O Ce O Ce O O O O O Lu Lu Ce O Ce Ce O O O O", "tags": "01100111000100001100110111110001100100111000001010010110000111100011001111121122222111212221111211212221112211212222112211212122112221122211121211111111111111111111111", "positions_angstrom": [[9.02, 7.674, 6.379], [9.783, 7.463, 11.714], [1.869, 9.488, 10.077], [6.569, 7.898, 8.989], [5.704, 0.952, 8.031], [7.393, 5.684, 15.839], [4.491, 6.582, 13.018], [2.013, 5.576, 12.911], [7.184, 9.766, 6.442], [5.627, 4.313, 5.813], [6.888, 3.154, 7.698], [1.621, 4.262, 16.111], [9.786, 10.264, 6.339], [10.114, 6.482, 6.717], [3.222, 9.884, 6.66], [6.782, 3.162, 6.07], [9.717, 5.977, 12.372], [4.692, 6.13, 18.721], [4.653, 4.762, 7.079], [9.652, 3.538, 6.354], [5.778, 6.149, 10.754], [8.507, 7.902, 10.81], [3.261, 10.345, 8.212], [5.251, 2.629, 10.083], [5.861, 6.918, 12.166], [1.943, 7.869, 10.044], [8.07, 8.28, 14.987], [2.979, 9.364, 14.166], [9.175, 4.836, 8.976], [6.327, 1.685, 5.579], [5.993, 0.391, 6.507], [5.847, 8.536, 12.024], [8.861, 9.365, 14.018], [0.166, 2.249, 6.212], [3.303, 5.57, 6.654], [0.545, 7.412, 10.727], [5.41, 5.811, 8.045], [2.508, 6.942, 7.072], [2.75, 1.536, 10.17], [3.724, 2.742, 10.733], [7.751, 8.804, 9.672], [2.224, 7.022, 8.664], [3.272, 8.268, 6.579], [9.987, 6.098, 8.309], [8.67, 9.215, 6.87], [1.891, 0.118, 6.038], [7.142, 10.1, 10.436], [4.352, 3.371, 7.916], [4.477, 1.587, 14.762], [10.084, 5.055, 5.907], [0.534, 0.724, 6.742], [9.902, 4.286, 10.303], [1.067, 7.062, 6.36], [9.376, -0.067, 15.104], [6.968, 6.489, 13.251], [8.748, 9.251, 8.491], [8.274, 3.358, 5.498], [9.363, 3.619, 7.937], [5.638, 2.512, 8.504], [3.864, 2.494, 12.335], [6.599, 9.975, 11.969], [2.788, 4.036, 10.581], [2.928, 6.854, 12.616], [4.597, 10.316, 5.939], [0.81, 0.624, 8.371], [6.348, 6.304, 9.245], [4.321, 1.194, 13.204], [1.286, 5.694, 16.794], [2.168, 0.381, 9.261], [7.698, 5.417, 9.24], [7.854, 10.046, 12.966], [3.068, 7.337, 11.075], [-0.624, 6.962, 18.973], [8.122, 5.672, 18.515], [3.993, 8.835, 18.493], [1.044, 0.137, 23.917], [1.079, 9.636, 20.231], [6.224, 7.979, 17.073], [2.793, 6.536, 24.349], [2.792, 9.343, 24.289], [6.291, 9.344, 24.297], [6.294, 1.286, 24.348], [2.793, 4.093, 24.294], [6.165, 0.29, 16.97], [6.164, 2.993, 20.462], [6.397, 5.526, 20.436], [8.033, 4.14, 22.341], [8.245, 0.457, 18.538], [8.042, 6.861, 22.533], [8.042, 0.139, 23.919], [4.542, 9.388, 22.336], [2.577, 6.671, 16.864], [8.322, 8.321, 18.572], [4.484, 9.802, 20.235], [2.757, 0.346, 20.526], [1.043, 5.388, 23.922], [-0.671, 5.544, 20.421], [4.652, 5.167, 15.438], [8.032, 9.388, 22.335], [2.812, 1.736, 16.927], [6.291, 4.095, 24.303], [4.542, 4.139, 22.34], [4.544, 0.138, 23.921], [8.149, 2.993, 18.833], [4.545, 4.512, 20.18], [2.835, 8.296, 20.686], [2.793, 1.284, 24.347], [-0.706, 2.724, 22.821], [-0.607, 1.726, 19.043], [1.098, 4.41, 20.27], [1.041, 4.135, 22.339], [6.307, 8.233, 20.478], [2.795, 7.973, 22.818], [1.044, 1.609, 22.53], [4.543, 6.86, 22.536], [1.04, 9.384, 22.334], [2.861, 7.114, 18.862], [8.058, 4.38, 20.274], [-0.709, 9.343, 24.287], [-0.706, 6.536, 24.347], [4.504, 0.904, 18.814], [0.984, 3.053, 18.828], [-0.706, 7.972, 22.817], [9.322, 3.994, 14.984], [6.293, 2.729, 22.824], [8.12, 9.639, 20.228], [6.294, 6.537, 24.35], [2.794, 2.724, 22.821], [-0.702, 2.996, 20.726], [6.464, 1.648, 18.716], [-0.705, 1.284, 24.346], [8.042, 5.39, 23.924], [4.545, 1.611, 22.535], [-0.744, 8.184, 20.673], [6.497, 6.974, 18.897], [4.544, 5.389, 23.925], [8.043, 1.612, 22.533], [-0.708, 4.094, 24.292], [6.391, 0.23, 20.3], [2.667, 1.852, 19.041], [2.795, 3.076, 20.736], [1.043, 6.858, 22.532], [-0.837, 2.216, 16.95], [6.293, 7.978, 22.821], [0.943, 4.188, 11.757], [2.235, 10.015, 15.436], [-0.142, 6.39, 16.39], [4.445, 8.94, 14.838], [5.651, 0.674, 12.427], [4.091, 3.408, 16.281], [3.218, -0.003, 13.026], [5.681, 6.949, 15.243], [0.995, 5.626, 18.474], [2.311, 8.055, 13.514], [9.86, 8.428, 13.074], [1.006, 8.194, 18.784], [-0.695, 0.252, 20.528], [8.084, 3.906, 16.836], [7.87, 9.591, 16.788], [4.104, 10.319, 16.663], [0.778, 2.664, 13.339], [9.013, 6.06, 14.511], [0.389, 2.285, 15.307], [2.767, 5.623, 20.337], [6.207, 2.956, 17.098], [3.942, 3.527, 18.53], [1.039, 0.518, 18.694]]}, "run_times": ["melt and quench of 2 cells with the learned potential PET-MAD, 64 runs (167 atoms): 2,022 to 11,481 s each on 4 vCPUs (AMD EPYC, Intel Xeon).", "r²SCAN relaxation, 128 runs (167 atoms): 419 to 11,751 s each on 16 vCPUs (AMD EPYC, Intel Xeon).", "HSE06 single point, 4 runs (167 atoms): 603 to 1,278 s each on 16 vCPUs (AMD EPYC, Intel Xeon)."]}